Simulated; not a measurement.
{"formula": "Y8GaGe3Se4", "space_group": "R-3m", "property": "electric field gradients and quadrupole couplings", "method": {"name": "r²SCAN+rVV10", "program": "dft", "known_error": "In our tests on 74 crystals, 83 quadrupole couplings of various elements lay typically 10% from the measured ones, and within 25% four times in five, though small ones can be far off."}, "notes": ["The gradients are for atoms at rest. Vzz is the tensor's principal value of largest size. A coupling is the size of eQVzz/h, for the isotope's tabulated quadrupole moment Q (Stone, IAEA, INDC(NDS)-0833, 2021). A site's number counts its element's sites in the structure's order."], "caution": "Some of these results are doubtful; see the notes after them.", "values": {"sites": {"Y1": {"Vzz_1e21_V_per_m2": 0.65, "asymmetry": 0.0}, "Y2": {"Vzz_1e21_V_per_m2": 0.71, "asymmetry": 0.18}, "Ga": {"Vzz_1e21_V_per_m2": -7.89, "asymmetry": 0.0, "Vzz_axis": "along c", "isotope": "69Ga", "quadrupole_coupling_size_MHz": 32.6, "highest_NQR_line_MHz": 16.3}, "Ge": {"Vzz_1e21_V_per_m2": 4.28, "asymmetry": 0.26, "isotope": "73Ge", "quadrupole_coupling_size_MHz": 20.3, "highest_NQR_line_MHz": 3.36}, "Se1": {"Vzz_1e21_V_per_m2": -2.56, "asymmetry": 0.0}, "Se2": {"Vzz_1e21_V_per_m2": -2.45, "asymmetry": 0.35}}}, "structure": {"cell": {"a": 8.169, "c": 20.545}, "sites": [["Y", "6c", 0, 0, 0.2551], ["Y", "18h", 0.1656, 0.8344, 0.5861], ["Ga", "3a", 0, 0, 0], ["Ge", "9e", 0.5, 0, 0], ["Se", "3b", 0, 0, 0.5], ["Se", "9d", 0.5, 0, 0.5]], "relaxed_in": "r²SCAN+rVV10", "starting_structure": "a calculated one from the Alexandria database"}, "ground_state": {"method": "r²SCAN+rVV10", "program": "dft", "energy_above_hull_meV_per_atom": 62, "magnetic_order": "none"}, "notes_on_the_results": {"notes": ["By Löwdin's projections, Ga's p orbital along the axis of Vzz holds 1.00 electrons, and the two across it 0.81 each on average. These counts move charge from anions to cations, so they compare only between sites with like neighbours, and to about 0.03 electron. In our tests an imbalance of under 0.2 electron followed the gradient poorly.", "At Y1, Y2, Ge, Se1 and Se2, a coarser mesh of k-points may change the gradient by up to a quarter, or by 0.04 × 10²¹ V/m² where it is small."]}, "run_times": {"this_property": ["r²SCAN+rVV10 single point with electric field gradients, 2 runs (16 atoms): 23 s (8×8×8 k-mesh) and 25 s (6×6×6 k-mesh) on 16 vCPUs.", "r²SCAN+rVV10 single point (16 atoms, 8×8×8 k-mesh): 83 s on 16 vCPUs (Intel Xeon).", "Together these used 35 vCPU-minutes."]}}